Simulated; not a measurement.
{"series": "A film of a wurtzite-type crystal (0001), 8 cation planes thick, at the polar bulk's lattice, between Mo(110) electrodes", "what_changes": "the film", "about": "These values are gathered from the members' own records, and the series may have further members that aren't given here. A pair of members is compared in the methods that have both. The methods disagree on it if two put it in opposite orders, each by more than any stated margin, and it's otherwise too close to tell if one is within that margin. Signs are counted likewise. A percentage is null where the mean size is within the margin. Agreement between methods doesn't show that they're right.", "quantities": [{"quantity": "the electron barrier at the top electrode, with the polarisation pointing towards it, with HSE06's band edges, in eV", "methods_and_checks": ["Each is a shorted, periodic stack at 0 K, relaxed in r²SCAN+rVV10 in VASP from one domain, with interfaces that the learned potential PET-MAD proposed. The other methods are single points on that structure. The electrodes are strained onto the film, by amounts and in cells that can differ between members. An alloy is one ordered arrangement. A stack with an electrode of pure Fe, Co or Ni has collinear spin, and any other has no spin, even if it's magnetic. A barrier is the distance from the Fermi level to the film's band edge, extrapolated to its outermost cations along the straight line of the electrostatic potential at its middle's atoms, whose slope is the field. In a polar (001) fluorite that line is fitted with a tail from each face, which falls to 31% a plane, so its field is the one that the middle would have without the faces' distortions. The values with HSE06's edges are r²SCAN+rVV10's, moved by HSE06's shift of the edge in the film's bulk, so for one bulk their changes are r²SCAN+rVV10's own. These ideal interfaces miss our marks against measured ones, which are rough, oxidised and full of defects. Our 52 barriers with HSE06's edges are a mean of 0.6 eV (28%) off, counting three that we couldn't calculate as wholly wrong, and their changes between electrodes 0.47 eV (94%), with 71% of signs right. In GaN the Fermi level always came out too near the valence band, by up to 1.2 eV. In our own tests, HSE06 in the whole stack differed from its edges alone by a mean of 0.15 eV, and by up to 0.7 (25%). An electrode twice as thick moved two stacks' barriers by up to 0.07 eV (3%), and Quantum ESPRESSO matched VASP's PBEsol barriers to a mean of 0.01 eV (under 1%). Faces of nearly the same energy can have very different barriers, and the search can miss a lower one. Between HfO₂, Hf₀.₅Zr₀.₅O₂ and ZrO₂ on one electrode, beyond the usual shift between those films, 30% of the barriers differed by over 0.25 eV (14% of their mean), and the worst by 2.5 eV, which can reverse the change on switching. So such a difference may come from the face that was found, and not from the film or electrode."], "members": [{"member": "AlN", "note": "Its cell has 42 Å², with an electrode strained by up to 1%. It has doubts on the k-mesh.", "HSE06's edges on r²SCAN+rVV10's line-up": 3.01}, {"member": "Al₀.₆₇Sc₀.₃₃N", "note": "Its cell has 83 Å², with an electrode strained by up to 4%.", "HSE06's edges on r²SCAN+rVV10's line-up": 1.77}, {"member": "Al₀.₇₅Sc₀.₂₅N", "note": "Its cell has 72 Å², with an electrode strained by up to 6%.", "HSE06's edges on r²SCAN+rVV10's line-up": 2.58}, {"member": "Al₀.₇₅Y₀.₂₅N", "note": "Its cell has 75 Å², with an electrode strained by up to 5%. The film is reconstructed at the face that the polarisation points towards, which can move a barrier by several tenths of an eV. ", "HSE06's edges on r²SCAN+rVV10's line-up": 1.69}, {"member": "GaN", "note": "Its cell has 44 Å², with an electrode strained by up to 3%. The film is reconstructed at the face that the polarisation points towards, which can move a barrier by several tenths of an eV. It has doubts on carriers that may spill into the film in r²SCAN+rVV10.", "HSE06's edges on r²SCAN+rVV10's line-up": 1.74}, {"member": "Ga₀.₆₇Sc₀.₃₃N", "note": "Its cell has 85 Å², with an electrode strained by up to 5%. The film is reconstructed at the face that the polarisation points towards, which can move a barrier by several tenths of an eV. ", "HSE06's edges on r²SCAN+rVV10's line-up": 1.76}, {"member": "ZnO", "note": "Its cell has 45 Å², with an electrode strained by up to 5%. The film is reconstructed at the face that the polarisation points towards, which can move a barrier by several tenths of an eV. It has doubts on the k-mesh. ", "HSE06's edges on r²SCAN+rVV10's line-up": -0.16}, {"member": "Zn₀.₆₇Mg₀.₃₃O", "note": "Its cell has 82 Å², with an electrode strained by up to 5%. The film is reconstructed at the face that the polarisation points towards, which can move a barrier by several tenths of an eV. ", "HSE06's edges on r²SCAN+rVV10's line-up": 0.38}]}, {"quantity": "the electron barrier at the top electrode, with the polarisation pointing towards it, in eV", "methods_and_checks": ["Each is a shorted, periodic stack at 0 K, relaxed in r²SCAN+rVV10 in VASP from one domain, with interfaces that the learned potential PET-MAD proposed. The other methods are single points on that structure. The electrodes are strained onto the film, by amounts and in cells that can differ between members. An alloy is one ordered arrangement. A stack with an electrode of pure Fe, Co or Ni has collinear spin, and any other has no spin, even if it's magnetic. A barrier is the distance from the Fermi level to the film's band edge, extrapolated to its outermost cations along the straight line of the electrostatic potential at its middle's atoms, whose slope is the field. In a polar (001) fluorite that line is fitted with a tail from each face, which falls to 31% a plane, so its field is the one that the middle would have without the faces' distortions. These ideal interfaces miss our marks against measured ones, which are rough, oxidised and full of defects. Our 52 barriers with HSE06's edges are a mean of 0.6 eV (28%) off, counting three that we couldn't calculate as wholly wrong, and their changes between electrodes 0.47 eV (94%), with 71% of signs right. In GaN the Fermi level always came out too near the valence band, by up to 1.2 eV. In our own tests, HSE06 in the whole stack differed from its edges alone by a mean of 0.15 eV, and by up to 0.7 (25%). An electrode twice as thick moved two stacks' barriers by up to 0.07 eV (3%), and Quantum ESPRESSO matched VASP's PBEsol barriers to a mean of 0.01 eV (under 1%). Faces of nearly the same energy can have very different barriers, and the search can miss a lower one. Between HfO₂, Hf₀.₅Zr₀.₅O₂ and ZrO₂ on one electrode, beyond the usual shift between those films, 30% of the barriers differed by over 0.25 eV (14% of their mean), and the worst by 2.5 eV, which can reverse the change on switching. So such a difference may come from the face that was found, and not from the film or electrode."], "members": [{"member": "AlN", "note": "Its cell has 42 Å², with an electrode strained by up to 1%. It has doubts on the k-mesh.", "r²SCAN+rVV10": 2.92, "PBEsol": 2.44, "LDA": 2.53, "RPBE": 2.54, "TASK": 3.7}, {"member": "Al₀.₆₇Sc₀.₃₃N", "note": "Its cell has 83 Å², with an electrode strained by up to 4%.", "r²SCAN+rVV10": 1.43, "PBEsol": 1.17, "LDA": 1.11, "RPBE": 1.27, "TASK": 1.78}, {"member": "Al₀.₇₅Sc₀.₂₅N", "note": "Its cell has 72 Å², with an electrode strained by up to 6%.", "r²SCAN+rVV10": 2.25, "PBEsol": 1.92, "LDA": 1.85, "RPBE": 2.03, "TASK": 2.62}, {"member": "Al₀.₇₅Y₀.₂₅N", "note": "Its cell has 75 Å², with an electrode strained by up to 5%. The film is reconstructed at the face that the polarisation points towards, which can move a barrier by several tenths of an eV. ", "r²SCAN+rVV10": 1.59, "PBEsol": 1.24, "LDA": 1.29, "RPBE": 1.33, "TASK": 2.31}, {"member": "GaN", "note": "Its cell has 44 Å², with an electrode strained by up to 3%. The film is reconstructed at the face that the polarisation points towards, which can move a barrier by several tenths of an eV. It has doubts on carriers that may spill into the film in r²SCAN+rVV10.", "r²SCAN+rVV10": 1.36, "PBEsol": 1.09, "LDA": 1.15, "RPBE": 1.17}, {"member": "Ga₀.₆₇Sc₀.₃₃N", "note": "Its cell has 85 Å², with an electrode strained by up to 5%. The film is reconstructed at the face that the polarisation points towards, which can move a barrier by several tenths of an eV. ", "r²SCAN+rVV10": 1.43, "PBEsol": 1.18, "LDA": 1.23, "RPBE": 1.28}, {"member": "ZnO", "note": "Its cell has 45 Å², with an electrode strained by up to 5%. The film is reconstructed at the face that the polarisation points towards, which can move a barrier by several tenths of an eV. It has doubts on the k-mesh. ", "r²SCAN+rVV10": -0.61, "PBEsol": -0.74, "LDA": -0.73, "RPBE": -0.67}, {"member": "Zn₀.₆₇Mg₀.₃₃O", "note": "Its cell has 82 Å², with an electrode strained by up to 5%. The film is reconstructed at the face that the polarisation points towards, which can move a barrier by several tenths of an eV. ", "r²SCAN+rVV10": -0.01, "PBEsol": -0.17, "LDA": -0.17, "RPBE": -0.08}], "agreement": {"margin": 0.05, "all methods": {"on_each_member's_sign": {"agree": 7, "disagree": 0, "too_close_to_tell": 1}, "on_each_pair's_order": {"agree": 25, "disagree": 0, "too_close_to_tell": 3}}, "PBEsol against r²SCAN+rVV10": {"on_each_member's_sign": {"agree": 7, "disagree": 0, "too_close_to_tell": 1}, "on_each_pair's_order": {"agree": 27, "disagree": 0, "too_close_to_tell": 1}, "mean_difference": -0.279, "mean_absolute_difference_as_percent_of_the_mean_size": 19.2, "mean_absolute_difference_in_changes_between_members_as_percent_of_their_mean_size": 9.9}, "LDA against r²SCAN+rVV10": {"on_each_member's_sign": {"agree": 7, "disagree": 0, "too_close_to_tell": 1}, "on_each_pair's_order": {"agree": 26, "disagree": 0, "too_close_to_tell": 2}, "mean_difference": -0.263, "mean_absolute_difference_as_percent_of_the_mean_size": 18.1, "mean_absolute_difference_in_changes_between_members_as_percent_of_their_mean_size": 9.7}, "RPBE against r²SCAN+rVV10": {"on_each_member's_sign": {"agree": 7, "disagree": 0, "too_close_to_tell": 1}, "on_each_pair's_order": {"agree": 26, "disagree": 0, "too_close_to_tell": 2}, "mean_difference": -0.186, "mean_absolute_difference_as_percent_of_the_mean_size": 12.8, "mean_absolute_difference_in_changes_between_members_as_percent_of_their_mean_size": 9.3}, "TASK against r²SCAN+rVV10": {"on_each_member's_sign": {"agree": 4, "disagree": 0}, "on_each_pair's_order": {"agree": 6, "disagree": 0}, "mean_difference": 0.555, "mean_absolute_difference_as_percent_of_the_mean_size": 27.1, "mean_absolute_difference_in_changes_between_members_as_percent_of_their_mean_size": 32.0}}}, {"quantity": "the electron barrier at the top electrode, with the polarisation pointing away from it, with HSE06's band edges, in eV", "methods_and_checks": ["Each is a shorted, periodic stack at 0 K, relaxed in r²SCAN+rVV10 in VASP from one domain, with interfaces that the learned potential PET-MAD proposed. The other methods are single points on that structure. The electrodes are strained onto the film, by amounts and in cells that can differ between members. An alloy is one ordered arrangement. A stack with an electrode of pure Fe, Co or Ni has collinear spin, and any other has no spin, even if it's magnetic. A barrier is the distance from the Fermi level to the film's band edge, extrapolated to its outermost cations along the straight line of the electrostatic potential at its middle's atoms, whose slope is the field. In a polar (001) fluorite that line is fitted with a tail from each face, which falls to 31% a plane, so its field is the one that the middle would have without the faces' distortions. The values with HSE06's edges are r²SCAN+rVV10's, moved by HSE06's shift of the edge in the film's bulk, so for one bulk their changes are r²SCAN+rVV10's own. These ideal interfaces miss our marks against measured ones, which are rough, oxidised and full of defects. Our 52 barriers with HSE06's edges are a mean of 0.6 eV (28%) off, counting three that we couldn't calculate as wholly wrong, and their changes between electrodes 0.47 eV (94%), with 71% of signs right. In GaN the Fermi level always came out too near the valence band, by up to 1.2 eV. In our own tests, HSE06 in the whole stack differed from its edges alone by a mean of 0.15 eV, and by up to 0.7 (25%). An electrode twice as thick moved two stacks' barriers by up to 0.07 eV (3%), and Quantum ESPRESSO matched VASP's PBEsol barriers to a mean of 0.01 eV (under 1%). Faces of nearly the same energy can have very different barriers, and the search can miss a lower one. Between HfO₂, Hf₀.₅Zr₀.₅O₂ and ZrO₂ on one electrode, beyond the usual shift between those films, 30% of the barriers differed by over 0.25 eV (14% of their mean), and the worst by 2.5 eV, which can reverse the change on switching. So such a difference may come from the face that was found, and not from the film or electrode."], "members": [{"member": "AlN", "note": "Its cell has 42 Å², with an electrode strained by up to 1%. It has doubts on the k-mesh.", "HSE06's edges on r²SCAN+rVV10's line-up": 2.38}, {"member": "Al₀.₆₇Sc₀.₃₃N", "note": "Its cell has 83 Å², with an electrode strained by up to 4%.", "HSE06's edges on r²SCAN+rVV10's line-up": 1.4}, {"member": "Al₀.₇₅Sc₀.₂₅N", "note": "Its cell has 72 Å², with an electrode strained by up to 6%.", "HSE06's edges on r²SCAN+rVV10's line-up": 1.78}, {"member": "Al₀.₇₅Y₀.₂₅N", "note": "Its cell has 75 Å², with an electrode strained by up to 5%. The film is reconstructed at the face that the polarisation points towards, which can move a barrier by several tenths of an eV. ", "HSE06's edges on r²SCAN+rVV10's line-up": 0.95}, {"member": "GaN", "note": "Its cell has 44 Å², with an electrode strained by up to 3%. The film is reconstructed at the face that the polarisation points towards, which can move a barrier by several tenths of an eV. It has doubts on carriers that may spill into the film in r²SCAN+rVV10.", "HSE06's edges on r²SCAN+rVV10's line-up": 0.58}, {"member": "Ga₀.₆₇Sc₀.₃₃N", "note": "Its cell has 85 Å², with an electrode strained by up to 5%. The film is reconstructed at the face that the polarisation points towards, which can move a barrier by several tenths of an eV. ", "HSE06's edges on r²SCAN+rVV10's line-up": 1.63}, {"member": "ZnO", "note": "Its cell has 45 Å², with an electrode strained by up to 5%. The film is reconstructed at the face that the polarisation points towards, which can move a barrier by several tenths of an eV. It has doubts on the k-mesh. ", "HSE06's edges on r²SCAN+rVV10's line-up": -0.27}, {"member": "Zn₀.₆₇Mg₀.₃₃O", "note": "Its cell has 82 Å², with an electrode strained by up to 5%. The film is reconstructed at the face that the polarisation points towards, which can move a barrier by several tenths of an eV. ", "HSE06's edges on r²SCAN+rVV10's line-up": -0.25}]}, {"quantity": "the electron barrier at the top electrode, with the polarisation pointing away from it, in eV", "methods_and_checks": ["Each is a shorted, periodic stack at 0 K, relaxed in r²SCAN+rVV10 in VASP from one domain, with interfaces that the learned potential PET-MAD proposed. The other methods are single points on that structure. The electrodes are strained onto the film, by amounts and in cells that can differ between members. An alloy is one ordered arrangement. A stack with an electrode of pure Fe, Co or Ni has collinear spin, and any other has no spin, even if it's magnetic. A barrier is the distance from the Fermi level to the film's band edge, extrapolated to its outermost cations along the straight line of the electrostatic potential at its middle's atoms, whose slope is the field. In a polar (001) fluorite that line is fitted with a tail from each face, which falls to 31% a plane, so its field is the one that the middle would have without the faces' distortions. These ideal interfaces miss our marks against measured ones, which are rough, oxidised and full of defects. Our 52 barriers with HSE06's edges are a mean of 0.6 eV (28%) off, counting three that we couldn't calculate as wholly wrong, and their changes between electrodes 0.47 eV (94%), with 71% of signs right. In GaN the Fermi level always came out too near the valence band, by up to 1.2 eV. In our own tests, HSE06 in the whole stack differed from its edges alone by a mean of 0.15 eV, and by up to 0.7 (25%). An electrode twice as thick moved two stacks' barriers by up to 0.07 eV (3%), and Quantum ESPRESSO matched VASP's PBEsol barriers to a mean of 0.01 eV (under 1%). Faces of nearly the same energy can have very different barriers, and the search can miss a lower one. Between HfO₂, Hf₀.₅Zr₀.₅O₂ and ZrO₂ on one electrode, beyond the usual shift between those films, 30% of the barriers differed by over 0.25 eV (14% of their mean), and the worst by 2.5 eV, which can reverse the change on switching. So such a difference may come from the face that was found, and not from the film or electrode."]}, {"quantity": "the upward polarisation in the film's middle, as a share of the bulk's at the same strain, after relaxing from the upward state", "methods_and_checks": ["Each is a shorted, periodic stack at 0 K, relaxed in r²SCAN+rVV10 in VASP from one domain, with interfaces that the learned potential PET-MAD proposed. The other methods are single points on that structure. The electrodes are strained onto the film, by amounts and in cells that can differ between members. An alloy is one ordered arrangement. A stack with an electrode of pure Fe, Co or Ni has collinear spin, and any other has no spin, even if it's magnetic. The barriers' changes on switching also miss our mark. Eight are a mean of 0.7 eV (130%) from measured ones, which is worse than guessing no change. SrRuO₃'s screening length on BaTiO₃ is 2.1 and 3.4 times two measured ones. An electrode twice as thick moved two stacks' changes by 0.05 eV (14 and 10%). Faces of nearly the same energy can have very different barriers, and the search can miss a lower one. Between HfO₂, Hf₀.₅Zr₀.₅O₂ and ZrO₂ on one electrode, beyond the usual shift between those films, 30% of the barriers differed by over 0.25 eV (14% of their mean), and the worst by 2.5 eV, which can reverse the change on switching. So such a difference may come from the face that was found, and not from the film or electrode."], "members": [{"member": "AlN", "note": "Its cell has 42 Å², with an electrode strained by up to 1%. It has doubts on the k-mesh.", "r²SCAN+rVV10": 1.01}, {"member": "Al₀.₆₇Sc₀.₃₃N", "note": "Its cell has 83 Å², with an electrode strained by up to 4%.", "r²SCAN+rVV10": 1.03}, {"member": "Al₀.₇₅Sc₀.₂₅N", "note": "Its cell has 72 Å², with an electrode strained by up to 6%.", "r²SCAN+rVV10": 1.03}, {"member": "Al₀.₇₅Y₀.₂₅N", "note": "Its cell has 75 Å², with an electrode strained by up to 5%. The film is reconstructed at the face that the polarisation points towards, which can move a barrier by several tenths of an eV. ", "r²SCAN+rVV10": 1.03}, {"member": "GaN", "note": "Its cell has 44 Å², with an electrode strained by up to 3%. The film is reconstructed at the face that the polarisation points towards, which can move a barrier by several tenths of an eV. It has doubts on carriers that may spill into the film in r²SCAN+rVV10.", "r²SCAN+rVV10": 1.02}, {"member": "Ga₀.₆₇Sc₀.₃₃N", "note": "Its cell has 85 Å², with an electrode strained by up to 5%. The film is reconstructed at the face that the polarisation points towards, which can move a barrier by several tenths of an eV. ", "r²SCAN+rVV10": 1.01}, {"member": "ZnO", "note": "Its cell has 45 Å², with an electrode strained by up to 5%. The film is reconstructed at the face that the polarisation points towards, which can move a barrier by several tenths of an eV. It has doubts on the k-mesh. ", "r²SCAN+rVV10": 1.0}, {"member": "Zn₀.₆₇Mg₀.₃₃O", "note": "Its cell has 82 Å², with an electrode strained by up to 5%. The film is reconstructed at the face that the polarisation points towards, which can move a barrier by several tenths of an eV. ", "r²SCAN+rVV10": 1.02}]}, {"quantity": "the top electrode's electron barrier with the polarisation pointing away from it, less that with it pointing towards it, in eV", "methods_and_checks": ["Each is a shorted, periodic stack at 0 K, relaxed in r²SCAN+rVV10 in VASP from one domain, with interfaces that the learned potential PET-MAD proposed. The other methods are single points on that structure. The electrodes are strained onto the film, by amounts and in cells that can differ between members. An alloy is one ordered arrangement. A stack with an electrode of pure Fe, Co or Ni has collinear spin, and any other has no spin, even if it's magnetic. A barrier is the distance from the Fermi level to the film's band edge, extrapolated to its outermost cations along the straight line of the electrostatic potential at its middle's atoms, whose slope is the field. In a polar (001) fluorite that line is fitted with a tail from each face, which falls to 31% a plane, so its field is the one that the middle would have without the faces' distortions. A cubic electrode on a perovskite starts from one registry in both polarities, and otherwise each polarity has its own lowest interfaces. A change in their bonding can outweigh the imperfect screening, and reverse the sign. The barriers' changes on switching also miss our mark. Eight are a mean of 0.7 eV (130%) from measured ones, which is worse than guessing no change. SrRuO₃'s screening length on BaTiO₃ is 2.1 and 3.4 times two measured ones. An electrode twice as thick moved two stacks' changes by 0.05 eV (14 and 10%). Faces of nearly the same energy can have very different barriers, and the search can miss a lower one. Between HfO₂, Hf₀.₅Zr₀.₅O₂ and ZrO₂ on one electrode, beyond the usual shift between those films, 30% of the barriers differed by over 0.25 eV (14% of their mean), and the worst by 2.5 eV, which can reverse the change on switching. So such a difference may come from the face that was found, and not from the film or electrode."], "members": [{"member": "AlN", "note": "Its cell has 42 Å², with an electrode strained by up to 1%. It has doubts on the k-mesh.", "r²SCAN+rVV10": -0.63, "PBEsol": -0.59, "LDA": -0.58, "RPBE": -0.61, "TASK": -0.67}, {"member": "Al₀.₆₇Sc₀.₃₃N", "note": "Its cell has 83 Å², with an electrode strained by up to 4%.", "r²SCAN+rVV10": -0.37, "PBEsol": -0.34, "LDA": -0.32, "RPBE": -0.35, "TASK": -0.4}, {"member": "Al₀.₇₅Sc₀.₂₅N", "note": "Its cell has 72 Å², with an electrode strained by up to 6%.", "r²SCAN+rVV10": -0.81, "PBEsol": -0.74, "RPBE": -0.75, "TASK": -0.87}, {"member": "Al₀.₇₅Y₀.₂₅N", "note": "Its cell has 75 Å², with an electrode strained by up to 5%. The film is reconstructed at the face that the polarisation points towards, which can move a barrier by several tenths of an eV. ", "r²SCAN+rVV10": -0.73, "PBEsol": -0.68, "LDA": -0.67, "RPBE": -0.7, "TASK": -0.77}, {"member": "GaN", "note": "Its cell has 44 Å², with an electrode strained by up to 3%. The film is reconstructed at the face that the polarisation points towards, which can move a barrier by several tenths of an eV. It has doubts on carriers that may spill into the film in r²SCAN+rVV10.", "r²SCAN+rVV10": -1.15, "PBEsol": -1.06, "LDA": -1.06, "RPBE": -1.08}, {"member": "Ga₀.₆₇Sc₀.₃₃N", "note": "Its cell has 85 Å², with an electrode strained by up to 5%. The film is reconstructed at the face that the polarisation points towards, which can move a barrier by several tenths of an eV. "}, {"member": "ZnO", "note": "Its cell has 45 Å², with an electrode strained by up to 5%. The film is reconstructed at the face that the polarisation points towards, which can move a barrier by several tenths of an eV. It has doubts on the k-mesh. ", "r²SCAN+rVV10": -0.11, "PBEsol": -0.04, "LDA": -0.04, "RPBE": -0.06}, {"member": "Zn₀.₆₇Mg₀.₃₃O", "note": "Its cell has 82 Å², with an electrode strained by up to 5%. The film is reconstructed at the face that the polarisation points towards, which can move a barrier by several tenths of an eV. ", "r²SCAN+rVV10": -0.63, "PBEsol": -0.52, "LDA": -0.51, "RPBE": -0.56}]}, {"quantity": "the top electrode's effective screening length, in Å", "methods_and_checks": ["Each is a shorted, periodic stack at 0 K, relaxed in r²SCAN+rVV10 in VASP from one domain, with interfaces that the learned potential PET-MAD proposed. The other methods are single points on that structure. The electrodes are strained onto the film, by amounts and in cells that can differ between members. An alloy is one ordered arrangement. A stack with an electrode of pure Fe, Co or Ni has collinear spin, and any other has no spin, even if it's magnetic. A barrier is the distance from the Fermi level to the film's band edge, extrapolated to its outermost cations along the straight line of the electrostatic potential at its middle's atoms, whose slope is the field. In a polar (001) fluorite that line is fitted with a tail from each face, which falls to 31% a plane, so its field is the one that the middle would have without the faces' distortions. The effective screening length is ε₀ times the barrier's change on switching, over the displacement field's. A cubic electrode on a perovskite starts from one registry in both polarities, and otherwise each polarity has its own lowest interfaces. A change in their bonding can outweigh the imperfect screening, and reverse the sign. The barriers' changes on switching also miss our mark. Eight are a mean of 0.7 eV (130%) from measured ones, which is worse than guessing no change. SrRuO₃'s screening length on BaTiO₃ is 2.1 and 3.4 times two measured ones. An electrode twice as thick moved two stacks' changes by 0.05 eV (14 and 10%). Faces of nearly the same energy can have very different barriers, and the search can miss a lower one. Between HfO₂, Hf₀.₅Zr₀.₅O₂ and ZrO₂ on one electrode, beyond the usual shift between those films, 30% of the barriers differed by over 0.25 eV (14% of their mean), and the worst by 2.5 eV, which can reverse the change on switching. So such a difference may come from the face that was found, and not from the film or electrode."], "members": [{"member": "AlN", "note": "Its cell has 42 Å², with an electrode strained by up to 1%. It has doubts on the k-mesh.", "r²SCAN+rVV10": -0.02}, {"member": "Al₀.₆₇Sc₀.₃₃N", "note": "Its cell has 83 Å², with an electrode strained by up to 4%.", "r²SCAN+rVV10": -0.015}, {"member": "Al₀.₇₅Sc₀.₂₅N", "note": "Its cell has 72 Å², with an electrode strained by up to 6%.", "r²SCAN+rVV10": -0.029}, {"member": "Al₀.₇₅Y₀.₂₅N", "note": "Its cell has 75 Å², with an electrode strained by up to 5%. The film is reconstructed at the face that the polarisation points towards, which can move a barrier by several tenths of an eV. ", "r²SCAN+rVV10": -0.027}, {"member": "GaN", "note": "Its cell has 44 Å², with an electrode strained by up to 3%. The film is reconstructed at the face that the polarisation points towards, which can move a barrier by several tenths of an eV. It has doubts on carriers that may spill into the film in r²SCAN+rVV10.", "r²SCAN+rVV10": -0.036}, {"member": "Ga₀.₆₇Sc₀.₃₃N", "note": "Its cell has 85 Å², with an electrode strained by up to 5%. The film is reconstructed at the face that the polarisation points towards, which can move a barrier by several tenths of an eV. "}, {"member": "ZnO", "note": "Its cell has 45 Å², with an electrode strained by up to 5%. The film is reconstructed at the face that the polarisation points towards, which can move a barrier by several tenths of an eV. It has doubts on the k-mesh. ", "r²SCAN+rVV10": -0.006}, {"member": "Zn₀.₆₇Mg₀.₃₃O", "note": "Its cell has 82 Å², with an electrode strained by up to 5%. The film is reconstructed at the face that the polarisation points towards, which can move a barrier by several tenths of an eV. ", "r²SCAN+rVV10": -0.033}]}, {"quantity": "the field along the polarisation, in MV/cm", "methods_and_checks": ["Each is a shorted, periodic stack at 0 K, relaxed in r²SCAN+rVV10 in VASP from one domain, with interfaces that the learned potential PET-MAD proposed. The other methods are single points on that structure. The electrodes are strained onto the film, by amounts and in cells that can differ between members. An alloy is one ordered arrangement. A stack with an electrode of pure Fe, Co or Ni has collinear spin, and any other has no spin, even if it's magnetic. A barrier is the distance from the Fermi level to the film's band edge, extrapolated to its outermost cations along the straight line of the electrostatic potential at its middle's atoms, whose slope is the field. In a polar (001) fluorite that line is fitted with a tail from each face, which falls to 31% a plane, so its field is the one that the middle would have without the faces' distortions. A cubic electrode on a perovskite starts from one registry in both polarities, and otherwise each polarity has its own lowest interfaces. A change in their bonding can outweigh the imperfect screening, and reverse the sign. The barriers' changes on switching also miss our mark. Eight are a mean of 0.7 eV (130%) from measured ones, which is worse than guessing no change. SrRuO₃'s screening length on BaTiO₃ is 2.1 and 3.4 times two measured ones. An electrode twice as thick moved two stacks' changes by 0.05 eV (14 and 10%). Faces of nearly the same energy can have very different barriers, and the search can miss a lower one. Between HfO₂, Hf₀.₅Zr₀.₅O₂ and ZrO₂ on one electrode, beyond the usual shift between those films, 30% of the barriers differed by over 0.25 eV (14% of their mean), and the worst by 2.5 eV, which can reverse the change on switching. So such a difference may come from the face that was found, and not from the film or electrode."], "members": [{"member": "AlN", "note": "Its cell has 42 Å², with an electrode strained by up to 1%. It has doubts on the k-mesh.", "r²SCAN+rVV10": 3.63, "PBEsol": 3.39, "LDA": 3.31, "RPBE": 3.48, "TASK": 3.85}, {"member": "Al₀.₆₇Sc₀.₃₃N", "note": "Its cell has 83 Å², with an electrode strained by up to 4%.", "r²SCAN+rVV10": 2.11, "PBEsol": 1.97, "LDA": 1.85, "RPBE": 2.02, "TASK": 2.27}, {"member": "Al₀.₇₅Sc₀.₂₅N", "note": "Its cell has 72 Å², with an electrode strained by up to 6%.", "r²SCAN+rVV10": 4.59, "PBEsol": 4.21, "LDA": 4.07, "RPBE": 4.28, "TASK": 4.91}, {"member": "Al₀.₇₅Y₀.₂₅N", "note": "Its cell has 75 Å², with an electrode strained by up to 5%. The film is reconstructed at the face that the polarisation points towards, which can move a barrier by several tenths of an eV. ", "r²SCAN+rVV10": 4.07, "PBEsol": 3.76, "LDA": 3.71, "RPBE": 3.86, "TASK": 4.28}, {"member": "GaN", "note": "Its cell has 44 Å², with an electrode strained by up to 3%. The film is reconstructed at the face that the polarisation points towards, which can move a barrier by several tenths of an eV. It has doubts on carriers that may spill into the film in r²SCAN+rVV10.", "r²SCAN+rVV10": 6.34, "PBEsol": 5.82, "LDA": 5.82, "RPBE": 5.94}, {"member": "Ga₀.₆₇Sc₀.₃₃N", "note": "Its cell has 85 Å², with an electrode strained by up to 5%. The film is reconstructed at the face that the polarisation points towards, which can move a barrier by several tenths of an eV. "}, {"member": "ZnO", "note": "Its cell has 45 Å², with an electrode strained by up to 5%. The film is reconstructed at the face that the polarisation points towards, which can move a barrier by several tenths of an eV. It has doubts on the k-mesh. ", "r²SCAN+rVV10": 0.62, "PBEsol": 0.23, "LDA": 0.21, "RPBE": 0.33}, {"member": "Zn₀.₆₇Mg₀.₃₃O", "note": "Its cell has 82 Å², with an electrode strained by up to 5%. The film is reconstructed at the face that the polarisation points towards, which can move a barrier by several tenths of an eV. ", "r²SCAN+rVV10": 3.43, "PBEsol": 2.83, "LDA": 2.77, "RPBE": 3.04}]}]}